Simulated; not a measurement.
{"material": "amorphous Ga₅₆In₃₄Sn₁₀ oxide", "family": "amorphous oxide semiconductors", "design": {"base": "Ga", "second": "In", "second_percent": 34, "third": "Sn", "third_percent": 10, "fourth": null, "fourth_percent": 0}, "nominal_atomic_percent": {"Ga": 21.96, "In": 13.33, "O": 60.78, "Sn": 3.92}, "method": "One cell of this glass, which learned potentials quenched from the melt and DFT then relaxed. One cell's values scatter about the glass's. Springs kept the hot anions from pairing. So fast a quench leaves more disorder than a real glass has, and the composition may really crystallise or unmix. VASP then calculated the cells in r²SCAN+rVV10 at one k-point, without spin. A cell counts as relaxed if no force is over 0.15 eV/Å. A learned potential proposes how the ions follow a strain or a field, and directions in which it slides are pinned. That can leave one cell's modulus a fifth too high. The moduli are Voigt's averages, an upper bound. Neighbours are counted within 1.32 times the cation's usual distance to its three nearest anions, and their means are over the cations. The mean bond length averages each kind of bond's median. The formation energy is from the elements' crystals and molecules, whose runs had their own cutoff and k-meshes, with no correction. The electrons' responses are plain r²SCAN's. ε∞ is from our DFT code, by perturbation theory on a 3×3×3 mesh, with the cells as VASP had relaxed them. The ions' part of κ is VASP's, with Born charges from a finite field at one k-point. The spectrum is VASP's, of independent electrons on a 3×3×3 mesh, with the empty bands raised by HSE06's shift. Tauc's line is fitted where α is 30,000 to 200,000 per cm, and no gap is given where it ends well below the cells' lowest transitions. The index is at 633 nm, from our DFT code's ε∞, with that spectrum's dispersion.", "check_against_measurements": {"summary": "Against measurements on dense films and bulk glasses of oxides and oxynitrides, this method's mean error, and its root-mean-square error in a change, were: density 1% low and 5% (45 cases); Young's modulus 18% low and 21% (29 cases); index 1% high and 3% (34 cases); dielectric constant κ 3% low and 37% (76 cases); Tauc gap 13% low and 23% (31 cases, and 1 with no value). Over amorphous materials of all sorts, they were 1% high and 2% for 50 bond lengths, and 1% high and 13% for 53 coordination numbers. No formation energy or thermal conductivity was compared. Those cases had ε∞ from VASP's finite field at one k-point, so the index and κ with our DFT code's ε∞ haven't been compared with measurements.", "properties": {"density": {"bar": "met", "least_change_taken_as_resolved": "12%"}, "Young's modulus": {"bar": "missed, with an error in a change of 21% (23% among films), against a bar of 11% and 64% for predicting no change", "least_change_taken_as_resolved": "26%"}, "refractive index": {"bar": "missed, with an error in a change of 4.1% among films, against a bar of 3.5% and 19% for predicting no change", "least_change_taken_as_resolved": "7%"}, "dielectric constant κ": {"bar": "missed, with an error in a change of 37% (45% among films), against a bar of 15% and 90% for predicting no change", "least_change_taken_as_resolved": "57%"}, "mean bond length": {"bar": "missed, with an error in a change of 2.7% among films, against a bar of 2% and 22% for predicting no change", "least_change_taken_as_resolved": "4%"}, "mean coordination number": {"bar": "missed, with an error in a change of 13% (15% among films), against a bar of 10% and 69% for predicting no change", "least_change_taken_as_resolved": "17%"}}}, "atoms_in_the_cell": {"Ga": 22, "In": 14, "O": 62, "Sn": 4}, "density_g_per_cm3": 6.084, "youngs_modulus_gpa": 105.347, "mean_coordination": 5.175, "mean_bond_length_angstrom": 2.02, "formation_energy_ev_per_atom": -1.888, "static_dielectric_constant": 15.015, "refractive_index": 2.053, "bulk_modulus_gpa": 103.595, "shear_modulus_gpa": 39.589, "electronic_dielectric_constant": 4.036, "hse06_gap_between_levels_at_gamma_ev": 2.54, "failures": [], "structure_from_the_learned_potential": {"cubic_cell_side_angstrom": 10.806, "positions_angstrom": {"Ga": [[3.72, 8.129, 3.006], [8.911, 9.226, 1.521], [0.796, 6.141, 9.658], [3.295, 8.133, 8.416], [4.48, 2.099, 10.159], [3.569, 0.4, 7.657], [10.587, 8.768, 9.895], [10.519, 10.806, 3.493], [7.653, 1.614, 3.991], [0.731, 1.613, 5.817], [2.468, 1.628, 1.926], [2.479, 10.068, 5.39], [4.447, 3.965, 7.812], [0.602, 8.088, 7.195], [5.213, 10.77, 3.262], [7.34, 1.167, 0.833], [1.136, 4.08, 0.795], [6.697, 0.797, 8.378], [3.603, 6.558, 0.482], [7.905, 8.861, 8.973], [1.482, 4.712, 6.009], [3.665, 6.408, 5.979]], "In": [[7.714, 3.639, 9.467], [6.013, 6.599, 8.76], [9.213, 2.928, 6.743], [8.354, 7.419, 3.974], [10.325, 1.241, 0.63], [5.333, 9.581, 0.132], [0.795, 7.534, 3.901], [9.107, 6.003, 1.225], [4.119, 2.25, 4.874], [6.421, 4.637, 4.94], [2.285, 10.422, 10.254], [1.464, 2.813, 8.91], [9.234, 10.096, 6.246], [5.883, 9.045, 5.932]], "O": [[3.887, 8.36, 1.139], [0.35, 4.325, 9.836], [0.618, 10.555, 5.153], [4.274, 10.279, 6.216], [8.885, 4.55, 7.96], [4.743, 7.548, 7.06], [3.596, 0.934, 3.283], [10.11, 1.11, 6.971], [6.019, 0.982, 4.577], [5.106, 8.993, 3.842], [2.567, 3.512, 1.943], [2.352, 8.985, 3.909], [3.937, 9.741, 9.135], [3.464, 3.379, 9.3], [4.73, 6.056, 4.527], [10.237, 9.016, 2.928], [1.574, 8.065, 9.344], [2.03, 0.802, 8.572], [0.448, 10.146, 0.113], [4.919, 1.446, 8.381], [7.967, 7.728, 1.946], [7.76, 5.044, 3.009], [2.596, 1.181, 5.974], [8.853, 0.226, 1.744], [2.65, 3.918, 4.682], [7.446, 2.38, 2.316], [10.088, 9.115, 8.083], [5.219, 3.642, 3.366], [0.289, 6.36, 7.824], [5.964, 2.758, 0.191], [7.706, 6.143, 5.544], [7.547, 5.025, 0.236], [6.434, 8.221, 9.908], [8.117, 3.22, 4.92], [7.733, 8.969, 5.163], [8.958, 0.434, 4.429], [2.226, 8.864, 6.92], [10.741, 2.557, 4.389], [1.871, 6.508, 5.459], [10.302, 4.153, 1.759], [6.606, 0.26, 10.116], [7.949, 7.244, 8.053], [8.878, 9.336, 10.447], [10.183, 7.864, 5.732], [7.288, 10.029, 7.577], [3.621, 0.872, 0.492], [10.262, 7.034, 10.616], [1.288, 2.213, 0.168], [0.813, 0.888, 2.331], [2.613, 6.625, 2.768], [4.034, 6.811, 9.51], [8.666, 2.091, 10.577], [10.315, 4.913, 5.597], [4.76, 5.444, 1.497], [6.143, 10.654, 1.73], [7.563, 2.252, 7.88], [1.979, 5.74, 0.287], [5.187, 3.432, 6.193], [5.978, 4.617, 8.571], [0.926, 3.199, 6.961], [10.055, 6.264, 3.257], [3.111, 5.13, 7.204]], "Sn": [[9.728, 4.184, 3.745], [6.427, 4.109, 1.696], [3.558, 4.876, 3.143], [9.239, 6.19, 6.889]]}}, "structure_relaxed_by_dft": {"cubic_cell_side_angstrom": 10.795, "positions_angstrom": {"Ga": [[3.708, 8.14, 2.982], [8.877, 9.225, 1.525], [0.788, 6.125, 9.638], [3.315, 8.114, 8.394], [4.476, 2.085, 10.148], [3.565, 0.391, 7.649], [10.568, 8.763, 9.896], [10.496, 0.002, 3.487], [7.643, 1.62, 3.984], [0.728, 1.604, 5.814], [2.474, 1.622, 1.913], [2.484, 10.061, 5.378], [4.436, 3.954, 7.817], [0.605, 8.087, 7.179], [5.218, 10.75, 3.264], [7.337, 1.177, 0.834], [1.131, 4.072, 0.795], [6.684, 0.804, 8.349], [3.59, 6.558, 0.484], [7.902, 8.859, 8.961], [1.473, 4.712, 6.004], [3.664, 6.399, 5.975]], "In": [[7.724, 3.634, 9.455], [6.031, 6.573, 8.816], [9.214, 2.922, 6.728], [8.356, 7.426, 3.966], [10.326, 1.233, 0.619], [5.323, 9.599, 0.133], [0.796, 7.531, 3.883], [9.097, 5.992, 1.221], [4.12, 2.25, 4.87], [6.415, 4.644, 4.93], [2.298, 10.342, 10.257], [1.447, 2.785, 8.903], [9.224, 10.08, 6.242], [5.883, 9.015, 5.929]], "O": [[3.847, 8.389, 1.108], [0.329, 4.305, 9.823], [0.61, 10.53, 5.156], [4.281, 10.26, 6.198], [8.882, 4.546, 7.946], [4.754, 7.525, 7.061], [3.601, 0.931, 3.28], [10.099, 1.095, 6.992], [6.009, 0.99, 4.585], [5.112, 8.965, 3.836], [2.579, 3.516, 1.942], [2.338, 9.001, 3.876], [3.961, 9.728, 9.11], [3.44, 3.373, 9.309], [4.729, 6.048, 4.515], [10.21, 8.995, 2.932], [1.582, 8.07, 9.345], [2.025, 0.773, 8.592], [0.456, 10.127, 0.142], [4.907, 1.476, 8.349], [7.946, 7.71, 1.937], [7.741, 5.054, 2.998], [2.598, 1.185, 5.976], [8.856, 0.246, 1.764], [2.635, 3.912, 4.67], [7.458, 2.405, 2.31], [10.065, 9.103, 8.082], [5.213, 3.633, 3.356], [0.3, 6.35, 7.804], [5.953, 2.758, 0.21], [7.704, 6.143, 5.529], [7.528, 5.036, 0.224], [6.432, 8.225, 9.922], [8.104, 3.231, 4.912], [7.724, 8.969, 5.147], [8.944, 0.442, 4.446], [2.239, 8.851, 6.905], [10.725, 2.554, 4.382], [1.867, 6.52, 5.444], [10.283, 4.126, 1.762], [6.572, 0.293, 10.1], [7.943, 7.226, 8.058], [8.859, 9.364, 10.442], [10.16, 7.861, 5.724], [7.273, 10.016, 7.56], [3.638, 0.833, 0.494], [10.228, 7.02, 10.589], [1.312, 2.201, 0.178], [0.817, 0.894, 2.337], [2.612, 6.622, 2.748], [4.034, 6.781, 9.5], [8.672, 2.085, 10.55], [10.307, 4.916, 5.582], [4.763, 5.453, 1.495], [6.18, 10.625, 1.742], [7.567, 2.255, 7.857], [1.958, 5.743, 0.294], [5.177, 3.449, 6.182], [5.974, 4.596, 8.585], [0.911, 3.192, 6.96], [10.05, 6.252, 3.248], [3.089, 5.117, 7.197]], "Sn": [[9.706, 4.178, 3.741], [6.412, 4.12, 1.69], [3.556, 4.875, 3.143], [9.227, 6.186, 6.88]]}}, "run_times": ["r²SCAN response to a field in our DFT code, 4 runs (97 to 102 atoms): 26 to 33 s each on one H100."]}